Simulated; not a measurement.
{"formula": "GaSiAsTe", "space_group": "P3m1", "property": "piezoelectric response", "method": {"name": "r²SCAN+rVV10, from the Berry phases and stresses of strained cells, the Born charges and the vibrations at Γ, at 0 K, with the response to a field in r²SCAN", "program": "dft", "known_error": "In our tests of r²SCAN on three crystals like wurtzite, d₃₃ was 2 to 20% from the measured one, and a soft crystal's coefficients, or those whose electrons' and atoms' parts largely cancel, can be much further off."}, "notes": ["The coefficients are the independent ones of one domain, in Voigt's notation, with x along a and y in the plane of a and b. e is for a held strain, and d for a free crystal. Both change sign in the inverted crystal.", "The values leave out spin–orbit coupling."], "caution": "The crystal's structure or ground state is in some doubt; see the notes after the results.", "structure": {"cell": {"a": 3.864, "c": 8.142}, "sites": [["Ga", "1a", 0, 0, 0], ["Si", "1a", 0, 0, 0.2915], ["As", "1b", "1/3", "2/3", 0.417], ["Te", "1c", "2/3", "1/3", 0.8356]], "relaxed_in": "r²SCAN+rVV10", "starting_structure": "a calculated one from the Alexandria database"}, "values": {"largest_longitudinal_e_C_per_m2": 0.14, "largest_longitudinal_d_pC_per_N": 4.7, "largest_shear_d_pC_per_N": 9.3, "size_of_hydrostatic_d_pC_per_N": 2.5, "largest_longitudinal_g_mV_m_per_N": 49.4, "largest_thickness_coupling_k2_percent": 0.4, "largest_shear_thickness_coupling_k2_percent": 0.7, "largest_clamped_film_e31f_C_per_m2": 0.15, "largest_harvesting_figure_GPa": 0.2, "e_C_per_m2": {"e15": 0.07, "e22": -0.08, "e31": 0.09, "e33": 0.05}, "d_pC_per_N": {"d15": 8.9, "d22": -1.4, "d31": 0.5, "d33": 1.5}, "elastic_constants_GPa": {"C11": 114, "C12": 25.0, "C13": 13.2, "C33": 25.0, "C44": 9.7, "C14": -5.5}}, "ground_state": {"method": "r²SCAN+rVV10", "program": "dft", "energy_above_hull_meV_per_atom": 93, "magnetic_order": "none"}, "notes_on_the_results": {"notes": ["The longitudinal e is largest in size along (x, y, z) = (0.00, −0.87, 0.49), at +0.14 C/m². Of that, +0.18 comes from the electrons with the atoms held, and −0.04 from the atoms' shifts.", "A plate's most nearly longitudinal thickness vibration has a coupling k² of up to 0.4%, with the plate's normal along (x, y, z) = (0.00, −0.52, 0.85). Along it, the static permittivity with the cell held is 9.1, and the stiffness against stretching is 32 GPa. A shear thickness vibration's k² is up to 0.7%, with the normal along a. Its motion is along (x, y, z) = (0.00, 0.15, 0.99), with an e of 0.08 C/m² in size and a stiffness at zero field of 8.8 GPa. The static permittivity along that normal is 12.1.", "In a film that its substrate holds in the plane, the transverse coefficient e₃₁,f, which is the charge on its faces for a stretch in the plane, is up to 0.15 C/m² in size, with the film's normal along (x, y, z) = (0.00, 1.00, 0.00). With that normal, e₃₁,f is +0.15 C/m² for a stretch along (x, y, z) = (1.00, 0.00, 0.00), against +0.01 for one across that. Of the +0.15, +0.06 comes from the electrons with the atoms held, and +0.09 from the atoms' shifts. The harvesting figure e₃₁,f²/ε is up to 0.20 GPa, with the normal along (x, y, z) = (0.00, 1.00, 0.00), where the film's relative permittivity is 12.2.", "In size, the largest longitudinal d is 4.7 pC/N, along (x, y, z) = (0.00, −0.83, 0.56). The largest voltage coefficient g of a plate with electrodes on its faces, which is d over the free crystal's permittivity, both along its normal, is 49.4 mV m/N, along (x, y, z) = (0.00, −0.77, 0.64). The largest shear coefficient of any cut is 9.3 pC/N in size, with the field along a, and the shear in a plane that contains the field. The hydrostatic coefficient, which is the polarisation that an equal pressure on all sides gives, is 2.5 pC/N in size. For a field along the polar axis, in whichever sense gives the larger result, the least of the three principal strain coefficients is 0.5 pC/N. That is no further from zero than its error of 0.8 pC/N, so its sign isn't settled.", "The remaining notes are on the crystal's structure and ground state.", "In r²SCAN+rVV10, a gap as narrow as this crystal's is often half the real one, or less."]}, "run_times": {"this_property": ["r²SCAN+rVV10 finite-difference Γ-point phonons with their ground state (4 atoms, 450 k-points): 41 s on 16 vCPUs (Intel Xeon).", "r²SCAN DFPT permittivity and Born charges with their ground state (4 atoms, 450 k-points, further k-points of its own for the field's response): 29 s on 16 vCPUs (Intel Xeon).", "r²SCAN+rVV10 single point with Berry-phase polarisation, 5 runs (4 atoms, 864 k-points): 18 to 42 s each on 4 vCPUs (Intel Xeon), summing to 2.9 min.", "Together these used 30 vCPU-minutes."]}}